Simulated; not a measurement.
{"formula": "CeOsGe3", "space_group": "I4mm", "property": "plasma frequency and Fermi velocity", "method": {"name": "r²SCAN", "program": "The DFT code and BoltzTraP2 26.3.1", "known_error": "In our tests on 28 metals, its plasma frequencies missed the measured ones by 13% in the median and were mostly too high, most of all in the magnets Fe and FeSn, at 1.7 and 2.6 times the measured."}, "notes": ["BoltzTraP2 interpolated the bands from 2186 irreducible k-points. The sums over the Fermi surface are at 300 K, without spin–orbit coupling, averaged over magnetic domains. The plasma frequency is Drude's, unscreened. All electrons are taken to have one mean free path λ, which isn't calculated. Correlations that make electrons heavier are left out.", "These are the figures of the magnetic order that is given, and can change much with that order.", "Where Ce's 4f states lie at the Fermi level, their correlation can make the real velocity and plasma frequency far lower.", "The remaining notes are on the crystal's structure and ground state.", "r²SCAN leaves the 4f electron of trivalent Ce at the Fermi level, which can make an insulator a metal. A partly filled 4f shell has several states in r²SCAN, and a calculation can end in one that is up to 0.1 eV per atom above the lowest.", "r²SCAN can give a metal moments that are too large, or that the real one lacks, and can choose the wrong order."], "structure": {"cell": {"a": 4.41, "c": 10.154}, "sites": [["Ce", "2a", 0, 0, 0], ["Os", "2a", 0, 0, 0.3376], ["Ge", "2a", 0, 0, 0.5703], ["Ge", "4b", 0, 0.5, 0.2356]], "relaxed_in": "r²SCAN", "starting_structure": "a calculated one, made by putting other elements into a structure from the Materials Project or the Crystallography Open Database and relaxing it with the learned potential PET-OMat"}, "values": {"plasma_frequency_eV": 2.86, "rms_fermi_velocity_1e5_m_per_s": 3.3, "resistivity_times_mean_free_path_1e-16_ohm_m2": 22.9, "lowest_plasma_frequency_eV": 2.49, "highest_plasma_frequency_eV": 3.48, "resistivity_times_mean_free_path_along_best_axis_1e-16_ohm_m2": 18.0, "resistivity_times_mean_free_path_along_worst_axis_1e-16_ohm_m2": 26.5}, "ground_state": {"method": "r²SCAN", "program": "dft", "energy_above_hull_meV_per_atom": 0, "magnetic_order": "antiferromagnetic"}, "notes_on_the_results": {"notes": ["The plasma frequency is 2.49 eV in the ab plane and 3.48 along c, with a root mean square of 2.86. On their own k-mesh, these sums have 0.57 states per eV and atom at the Fermi level.", "The resistivity times λ is 26.5 × 10⁻¹⁶ Ω m² in the ab plane and 18.0 along c, with a harmonic mean of 22.9."]}, "run_times": {"this_property": ["r²SCAN single point with band energies, 9 runs (10 atoms, 512 k-points, spin-polarised): from 62 s (bands at 729 k-points) to 3.3 min (bands at 320 k-points) on 16 vCPUs, summing to 20 min.", "BoltzTraP2, band interpolation and Boltzmann transport, 4 runs (10 atoms): from 4 s (10 bands, 134 irreducible k-points) to 30 s (12 bands, 2,186 irreducible k-points) on 4 vCPUs (AMD EPYC), summing to 47 s.", "Together these used 5.4 vCPU-hours."]}}